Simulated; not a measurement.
{"formula": "Co2PdSn4Se12", "space_group": "C2/m", "property": "Bader charges", "method": {"name": "r²SCAN+rVV10, with Bader's analysis of the density", "program": "our DFT code", "known_error": "In our tests on over 100 crystals, our DFT code's and VASP's mean charges of an element differed by 0.01 e in the median, and by about 0.3 e at most, in perchlorates, where our DFT code's match a calculation with all the electrons."}, "notes": ["Sites are numbered by element in the order of the structure's list, and are given only where an element's atoms differ by 0.05 e or more.", "A Bader charge is not an oxidation state: in a salt it's usually smaller, and in an alloy it also counts how the atoms share the space.", "Our own script averages the atoms' charges, and gives any maximum of the density on a bond between two like atoms of a non-metal or metalloid to those atoms.", "The values leave out spin–orbit coupling.", "The remaining notes are on the crystal's structure and ground state.", "r²SCAN+rVV10 can choose the wrong magnetic order, or give one to a crystal that really has none."], "caution": "The crystal's structure or ground state is in some doubt; see the notes after the results.", "structure": {"cell": {"a": 12.328, "b": 3.697, "c": 20.882, "beta": 102.02}, "sites": [["Co", "4i", 0.0726, 0, 0.2722], ["Pd", "2a", 0, 0, 0], ["Sn", "4i", 0.3078, 0, 0.5791], ["Sn", "4i", 0.4672, 0, 0.1233], ["Se", "4i", 0.0368, 0, 0.3764], ["Se", "4i", 0.1206, 0, 0.1137], ["Se", "4i", 0.1611, 0, 0.9454], ["Se", "4i", 0.3018, 0, 0.7089], ["Se", "4i", 0.3523, 0, 0.457], ["Se", "4i", 0.4416, 0, 0.2411]], "relaxed_in": "r²SCAN+rVV10", "starting_structure": "a calculated one from the Open Quantum Materials Database"}, "values": {"mean_charges_e": {"Co": 0.6, "Pd": 0.13, "Sn": 1.31, "Se": -0.55}, "charges_of_unlike_sites_e": {"Sn1": 1.33, "Sn2": 1.28, "Se1": -0.49, "Se2": -0.56, "Se3": -0.52, "Se4": -0.5, "Se5": -0.7, "Se6": -0.51}, "mean_basin_volumes_Å3": {"Co": 12.0, "Pd": 19.7, "Sn": 17.3, "Se": 29.4}}, "ground_state": {"method": "r²SCAN+rVV10", "program": "our DFT code", "energy_above_hull_meV_per_atom": 118, "magnetic_order": "antiferromagnetic", "kind_of_order_is_decided_in_this_method": false}, "notes_on_the_results": {"notes": ["The remaining notes are on the crystal's structure and ground state.", "The magnetic order is undecided, since the lowest states are too close to rank with confidence.", "The ground state's band edges weren't searched for again with spin–orbit coupling, so its gap with that may be too wide.", "In r²SCAN+rVV10, a gap as narrow as this crystal's is often half the real one, or less."]}, "run_times": {"this_property": ["Our DFT code, r²SCAN+rVV10 single point with Bader charges (38 atoms, 50 k-points, spin-polarised): 28 min on 16 vCPUs (Intel Xeon)."]}}